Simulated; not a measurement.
{"formula": "CuAsS2", "space_group": "Pnma", "property": "effective masses", "method": {"name": "r²SCAN+rVV10 without spin–orbit coupling or phonons, as the bare bands' conductivity masses, averaged over each edge's carriers at 300 K", "program": "The DFT code and BoltzTraP2 26.3.1"}, "notes": ["The layers lie in the ab plane.", "A carrier's mass is the harmonic mean over directions.", "The distance to the next band is the least at one k-point, among the states within 0.1 eV of the edge.", "Coordinates of k are in the reciprocal axes of the conventional cell.", "The remaining notes are on the crystal's structure and ground state.", "r²SCAN+rVV10 puts Cu's and Ag's filled d levels too high, so such a compound's gap is typically 0.6 to 1.1 eV too narrow, and can close."], "caution": "Some of these results are doubtful; see the notes after them.", "structure": {"cell": {"a": 5.885, "b": 3.595, "c": 14.305}, "sites": [["Cu", "4c", 0.2448, 0.25, 0.1765], ["As", "4c", 0.2477, 0.25, 0.9298], ["S", "4c", 0.1208, 0.25, 0.5969], ["S", "4c", 0.3635, 0.25, 0.3265]], "relaxed_in": "r²SCAN+rVV10", "starting_structure": "a calculated one from the Alexandria database"}, "values": {"electron_mass_mₑ": 0.45, "electron_masses_by_direction_mₑ": {"along b": 0.16, "along a": 2.7, "along c": 5.1}, "electron_mass_within_layers_mₑ": 0.31, "electron_density_of_states_mass_mₑ": 2.2, "effective_density_of_conduction_states_at_300_K_per_cm3": 8.4e+19, "conduction_bottom_at": "near k = (0.24, 0, 0)", "distance_to_the_next_conduction_band_eV": 0.0, "hole_mass_mₑ": 0.9, "hole_masses_by_direction_mₑ": {"along b": 0.4, "along a": 1.7, "along c": 3.6}, "hole_mass_within_layers_mₑ": 0.65, "hole_density_of_states_mass_mₑ": 2.0, "effective_density_of_valence_states_at_300_K_per_cm3": 7.3e+19, "valence_top_at": "near k = (0.06, 0, 0)", "distance_to_the_next_valence_band_eV": 0.0}, "ground_state": {"method": "r²SCAN+rVV10", "program": "dft", "energy_above_hull_meV_per_atom": 47, "magnetic_order": "none"}, "notes_on_the_results": {"notes": ["The gap of these bands, 0.49 eV, is well under HSE06's with spin–orbit coupling, 1.15, so a light band's mass is probably too light."], "on_the_method": {"known_error": "These bands' gap is far from HSE06's, which our tests don't cover, and a light band's mass can then be off by a factor of two or more."}}, "run_times": {"this_property": ["r²SCAN+rVV10 single point with band energies, 6 runs (16 atoms, 84 k-points): from 13 s (bands at 42 k-points) to 23 s (bands at 320 k-points) on 16 vCPUs (AMD EPYC), summing to 1.9 min.", "r²SCAN+rVV10 single point with band energies (16 atoms, 84 k-points, bands at 2 k-points): 26 s on 4 vCPUs (AMD EPYC).", "BoltzTraP2, band interpolation and Boltzmann transport (16 atoms, 9 bands, 632 irreducible k-points): 14 s on 4 vCPUs (Intel Xeon).", "Together these used 32 vCPU-minutes."]}}